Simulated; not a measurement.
{"formula": "Co13Ga3", "space_group": "Amm2", "property": "Bader charges", "method": {"name": "r²SCAN, with Bader's analysis of the density", "program": "our DFT code", "known_error": "In our tests on over 100 crystals, our DFT code's and VASP's mean charges of an element differed by 0.01 e in the median, and by about 0.3 e at most, in perchlorates, where our DFT code's match a calculation with all the electrons."}, "notes": ["Sites are numbered by element in the order of the structure's list, and are given only where an element's atoms differ by 0.05 e or more.", "A Bader charge is not an oxidation state: in a salt it's usually smaller, and in an alloy it also counts how the atoms share the space.", "Our own script averages the atoms' charges, and gives any maximum of the density on a bond between two like atoms of a non-metal or metalloid to those atoms.", "Electrons between the atoms, as in an electride, count as an atom's unless the density has a maximum there.", "The remaining notes are on the crystal's structure and ground state.", "r²SCAN puts the magnetic metals Cr, Fe and Co too low in energy beside many of their compounds, so one that has been made can seem unstable, most of all where that element is among its competing phases.", "r²SCAN can give a metal moments that are too large, or that the real one lacks, and can choose the wrong order."], "structure": {"cell": {"a": 7.211, "b": 6.969, "c": 7.226}, "sites": [["Co", "2a", 0, 0, 0], ["Co", "2a", 0, 0, 0.4825], ["Co", "2b", 0.5, 0, -0.0007], ["Co", "4c", 0.2445, 0, 0.2344], ["Co", "4d", 0, 0.2475, 0.2408], ["Co", "4e", 0.5, 0.2454, 0.7353], ["Co", "8f", 0.2462, 0.2485, 0.4912], ["Ga", "2b", 0.5, 0, 0.4721], ["Ga", "4c", 0.2451, 0, 0.7475]], "relaxed_in": "r²SCAN", "starting_structure": "a calculated one from the Alexandria database"}, "values": {"mean_charges_e": {"Co": -0.05, "Ga": 0.2}, "charges_of_unlike_sites_e": {"Co1": -0.02, "Co2": -0.02, "Co3": -0.03, "Co4": -0.02, "Co5": -0.04, "Co6": -0.09, "Co7": -0.06}, "mean_basin_volumes_Å3": {"Co": 11.2, "Ga": 11.8}}, "ground_state": {"method": "r²SCAN", "program": "our DFT code", "energy_above_hull_meV_per_atom": 49, "magnetic_order": "ferromagnetic"}, "run_times": {"this_property": ["Our DFT code, r²SCAN single point with Bader charges (16 atoms, 500 k-points, spin-polarised): 2.9 min on 16 vCPUs (AMD EPYC)."]}}